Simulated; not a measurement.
{"formula": "TiCrC2", "space_group": "P6_3/mmc", "property": "altermagnetism and spin splitting", "method": {"name": "r²SCAN", "program": "dft", "known_error": "Its classing of a given order agreed with a second analysis for all 137 antiferromagnets in our tests, so it is as sure as the calculated order and structure."}, "notes": ["The remaining notes are on the crystal's structure and ground state.", "r²SCAN puts the magnetic metals Cr, Fe and Co too low in energy beside many of their compounds, so one that has been made can seem unstable, most of all where that element is among its competing phases."], "caution": "The crystal's structure or ground state is in some doubt; see the notes after the results.", "values": {"is_altermagnet": false, "largest_spin_moment_within_a_sphere_μB": 0.62}, "structure": {"cell": {"a": 2.941, "c": 9.715}, "sites": [["Ti", "2a", 0, 0, 0], ["Cr", "2c", "1/3", "2/3", 0.25], ["C", "4f", "1/3", "2/3", 0.6326]], "relaxed_in": "r²SCAN", "starting_structure": "a calculated one from the Alexandria database"}, "ground_state": {"method": "r²SCAN", "program": "dft", "energy_above_hull_meV_per_atom": 60, "magnetic_order": "antiferromagnetic"}, "notes_on_the_results": {"notes": ["In the calculated order, spins are opposed in 2/3 of the Cr–Cr pairs at 2.94 Å. The real crystal's pattern can be another.", "It isn't an altermagnet, since a translation takes one spin's atoms to the other's, which makes the two spins' bands the same at every k-point. None of the orders that were searched is one.", "The remaining notes are on the crystal's structure and ground state.", "DFT often gives a metal weak moments that the real one lacks, so this one's may not be real."]}}